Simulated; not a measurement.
{"formula": "AgNbTeO6", "space_group": "P-31c", "property": "Seebeck coefficient against doping and temperature", "of": {"carriers": "electrons"}, "method": {"name": "Boltzmann equation at a constant relaxation time, on r²SCAN's bands with spin–orbit coupling", "program": "The DFT code and BoltzTraP2 26.3.1", "known_error": "In our tests on 18 doped crystals with gaps under 1 eV in r²SCAN, it missed 76 measured coefficients by 24 μV/K in the median, and nine in ten by under 100. Our checks add no k-points between the lines that a note describes, so a value can occasionally be off by several times what they show, above all where many bands cross near an edge, as in a supercell."}, "notes": ["Each mass is that of one parabolic band with as many electrons and the same conductivity or Seebeck coefficient. Those are of the electrons alone, and count the undoped crystal's own among them.", "While one sign of carrier conducts, the coefficient depends on how the relaxation time changes with energy, and not on its length. The second set of values has scattering in proportion to the density of states, which in doped crystals missed measurements by more, nearly always falling short, and sometimes had the wrong sign.", "The highest power factor is sought among the dopings of 10¹⁷ to 10²¹ per cm³ that give the coefficient the carriers' own sign, and leave the Fermi level within 0.5 eV of the gap.", "Doping only moves the Fermi level in the static crystal's bands, which is crude at 10²¹ per cm³. Phonon drag and polarons are left out, and whether the crystal can be so doped or so heated isn't calculated.", "The remaining notes are on the crystal's structure and ground state.", "r²SCAN puts Cu's and Ag's filled d levels too high, so such a compound's gap is typically 0.8 to 1.5 eV too narrow, and can close."], "caution": "Some of these results are doubtful; see the notes after them.", "structure": {"cell": {"a": 5.298, "c": 10.131}, "sites": [["Ag", "2b", 0, 0, 0], ["Nb", "2c", "1/3", "2/3", 0.25], ["Te", "2d", "2/3", "1/3", 0.25], ["O", "12i", 0.0096, 0.3876, 0.6441]], "relaxed_in": "r²SCAN", "starting_structure": "a calculated one from the Alexandria database"}, "values": {"net_doping_per_cm3": [1e+18, 1e+19, 1e+20, 1e+21], "seebeck_coefficient_microvolt_per_K": {"300 K": [-512, -317, -148, -30], "600 K": [-608, -413, -222, -59], "900 K": [-425, -442, -264, -84]}, "seebeck_coefficient_with_scattering_by_density_of_states_microvolt_per_K": {"300 K": [-444, -250, -91, -20], "600 K": [-550, -355, -174, -40], "900 K": [-496, -406, -222, -58]}, "seebeck_coefficient_by_axis_microvolt_per_K": {"a": {"300 K": [-514, -319, -150, -30], "600 K": [-611, -415, -224, -59], "900 K": [-486, -449, -265, -84]}, "c": {"300 K": [-464, -268, null, null], "600 K": [null, null, null, null], "900 K": [471, null, null, null]}}, "conductivity_over_relaxation_time_1e18_per_ohm_m_s": {"300 K": [0.038, 0.38, 3.6, 28], "600 K": [0.035, 0.34, 3.3, 27], "900 K": [0.11, 0.34, 3.1, 26]}, "conductivity_over_relaxation_time_by_axis_1e18_per_ohm_m_s": {"a": {"300 K": [0.055, 0.54, 5.2, 42], "600 K": [0.051, 0.5, 4.9, 40], "900 K": [0.15, 0.49, 4.6, 38]}, "c": {"300 K": [0.0046, 0.044, null, null], "600 K": [null, null, null, null], "900 K": [0.021, null, null, null]}}, "undoped_seebeck_coefficient_microvolt_per_K": {"600 K": -500, "900 K": -386}, "undoped_seebeck_coefficient_with_scattering_by_density_of_states_microvolt_per_K": {"600 K": -723, "900 K": -504}, "undoped_seebeck_coefficient_by_axis_microvolt_per_K": {"a": {"600 K": -631, "900 K": -470}, "c": {"600 K": 659, "900 K": 532}}, "undoped_conductivity_over_relaxation_time_1e18_per_ohm_m_s": {"600 K": 0.0034, "900 K": 0.094}, "undoped_conductivity_over_relaxation_time_by_axis_1e18_per_ohm_m_s": {"a": {"600 K": 0.0045, "900 K": 0.13}, "c": {"600 K": 0.001, "900 K": 0.024}}, "undoped_carriers_of_each_sign_per_cm3": {"600 K": 8e+16, "900 K": 2.5e+18}, "fermi_level_above_the_conduction_band_bottom_eV": {"300 K": [-0.09, -0.02, 0.06, 0.27], "600 K": [-0.23, -0.11, 0.02, 0.26], "900 K": [-0.32, -0.22, -0.04, 0.25]}, "conductivity_mass_in_electron_masses": {"300 K": [0.74, 0.75, 0.78, 1.0], "600 K": [0.82, 0.82, 0.85, 1.0], "900 K": [0.9, 0.9, 0.91, 1.1]}, "seebeck_mass_in_electron_masses": {"300 K": [1.2, 1.2, 1.3, 0.99], "600 K": [1.2, 1.2, 1.3, 1.0], "900 K": [1.2, 1.2, 1.2, 0.98]}, "highest_power_factor_over_relaxation_time_1e10_W_per_m_K2_s": {"300 K": 8.2, "600 K": 19, "900 K": 27}, "doping_at_that_power_factor_per_cm3": {"300 K": 2e+20, "600 K": 2e+20, "900 K": 3e+20}, "seebeck_coefficient_at_that_power_factor_microvolt_per_K": {"300 K": -119, "600 K": -158, "900 K": -170}, "gap_of_these_bands_eV": 0.85}, "ground_state": {"method": "r²SCAN", "program": "dft", "energy_above_hull_meV_per_atom": 37, "magnetic_order": "none"}, "notes_on_the_results": {"notes": ["The undoped crystal's own electrons and holes change the coefficient by 10 μV/K or more up to 10¹⁹ per cm³ at 900 K, and the second set's often at heavier doping and lower temperature too. Those values hang on the gap, and on giving electrons and holes the same relaxation time. r²SCAN usually makes a gap too narrow. HSE06 gives these bands a gap of 1.99 eV.", "The bands have a gap of 0.85 eV, against a gap of 0.88 eV without spin–orbit coupling.", "Within 0.3 eV of their bottom, the conduction bands have minima at Γ (one valley) and at A (one valley, 0.07 eV higher). Valleys with a barrier of under 15 meV between them count as one. Where two bands cross, the interpolation can make the crossing look like a valley.", "The sums count the calculated bands' states within 1.2 eV of the band edges, with BoltzTraP2's limit on the Fermi function's argument (fd._FD_XMAX) set to 60. For the second set, our script finds the mean squared velocity at each energy in bins of 0.005 meV, on up to eight randomly shifted k-meshes.", "BoltzTraP2 interpolated the bands from 191 k-points that symmetry leaves distinct, and misses further points near the edges by about 3 meV. The crystal's lattice planes lie up to 10.1 Å apart, so each k-point near a band edge was put on a line of 16 across the zone, at right angles to those planes. As a check, the sums were repeated with lines of half as many, and with a Fourier series that is smoother from one line to the next, each time with other random shifts. That changes the given tables of Seebeck coefficients and conductivities by 5% or less, with a coefficient's size taken as at least 86 μV/K and at most 500. Any that it changes by over 5%, or doesn't give, is null, as is an axis's coefficient wherever its conductivity is. So is any mass or power factor that rests on one, or itself changes by over 10%, or whose best doping isn't settled.", "The undoped values hang on the gap, and the coefficient above all on the assumption that electrons and holes have the same relaxation time. At 600 K they hold only for a perfect crystal, since a real one's defects can outnumber so few carriers. At 300 K so few carriers cross the gap that they aren't given.", "The values without an axis are for grains of all orientations side by side. It can conduct under 5% as well along c as it does at best, so the coefficient there is of little use, and a few carriers of the other sign can set it."]}, "run_times": {"this_property": ["r²SCAN+SOC single point with band energies, 2 runs (18 atoms, 75 k-points): 31 s (bands at 28 k-points) and 55 s (bands at 83 k-points) on 16 vCPUs (Intel Xeon).", "r²SCAN+SOC single point with band energies (18 atoms, 75 k-points, bands at 126 k-points): 47 s on 16 vCPUs (Intel Xeon).", "BoltzTraP2, band interpolation and Boltzmann transport, 3 runs (18 atoms, 8 bands): from 14 s (99 irreducible k-points) to 18 s (191 irreducible k-points) on 4 vCPUs (Intel Xeon), summing to 48 s.", "BoltzTraP2, band interpolation and search for valleys (18 atoms, 8 bands, 71 irreducible k-points): 2 s on 4 vCPUs (AMD EPYC).", "Together these used 39 vCPU-minutes."]}}